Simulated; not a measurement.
{"formula": "Nb4CAs2", "space_group": "Pbam", "property": "electric field gradients and quadrupole couplings", "method": {"name": "r²SCAN", "program": "dft", "known_error": "In our tests on 74 crystals, 83 quadrupole couplings of various elements lay typically 10% from the measured ones, and within 25% four times in five, though small ones can be far off."}, "notes": ["The gradients are for atoms at rest. Vzz is the tensor's principal value of largest size. A coupling is the size of eQVzz/h, for the isotope's tabulated quadrupole moment Q (Stone, IAEA, INDC(NDS)-0833, 2021). A site's number counts its element's sites in the structure's order."], "caution": "Some of these results are doubtful; see the notes after them.", "structure": {"cell": {"a": 6.628, "b": 10.059, "c": 3.363}, "sites": [["Nb", "4g", 0.1234, 0.198, 0], ["Nb", "4h", 0.1945, 0.9322, 0.5], ["C", "2a", 0, 0, 0], ["As", "4h", 0.0778, 0.6521, 0.5]], "relaxed_in": "r²SCAN", "starting_structure": "a calculated one from the Alexandria database"}, "values": {"sites": {"Nb1": {"Vzz_1e21_V_per_m2": -10.6, "asymmetry": 0.07, "isotope": "93Nb", "quadrupole_coupling_size_MHz": 82.3, "highest_NQR_line_MHz": 13.7}, "Nb2": {"Vzz_1e21_V_per_m2": 8.18, "asymmetry": 0.28, "isotope": "93Nb", "quadrupole_coupling_size_MHz": 63.3, "highest_NQR_line_MHz": 10.5}, "C": {"Vzz_1e21_V_per_m2": -0.39, "asymmetry": 0.27}, "As": {"Vzz_1e21_V_per_m2": 7.21, "asymmetry": 0.35, "Vzz_axis": "towards a neighbouring Nb", "isotope": "75As", "quadrupole_coupling_size_MHz": 54.2, "highest_NQR_line_MHz": 27.7}}}, "ground_state": {"method": "r²SCAN", "program": "dft", "energy_above_hull_meV_per_atom": 59, "magnetic_order": "none"}, "notes_on_the_results": {"notes": ["By Löwdin's projections, As's p orbital along the axis of Vzz holds 1.18 electrons, and the two across it 1.23 each on average. These counts move charge from anions to cations, so they compare only between sites with like neighbours, and to about 0.03 electron. In our tests an imbalance of under 0.2 electron followed the gradient poorly.", "At Nb1, Nb2 and C, a coarser mesh of k-points may change the gradient by up to a quarter, or by 0.04 × 10²¹ V/m² where it is small."]}, "run_times": {"this_property": ["r²SCAN single point with electric field gradients, 2 runs (14 atoms): 8 s (384 k-points) and 19 s (880 k-points) on 16 vCPUs (Intel Xeon).", "r²SCAN single point (14 atoms, 384 k-points): 22 s on 16 vCPUs (Intel Xeon).", "Together these used 13 vCPU-minutes."]}}